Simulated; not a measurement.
{"formula": "Mg4ZrN4", "space_group": "P-1", "property": "point defect", "of": {"defect": "Al on Zr's site"}, "method": {"name": "HSE06 supercell at one k-point, with the atoms held where r²SCAN left them after a search in PBEsol, and corrected for its size", "program": "VASP 6.6.1, with our DFT code for the band gap and the permittivities, and pydefect 0.10.1 for the correction", "known_error": "Only two deep acceptors' levels were checked, which were 0.06 and 0.13 eV deeper than measured; it binds localised holes less deeply than our study in r²SCAN, by up to 2 eV in the widest gaps."}, "notes": ["Charges from +3 to −1 were calculated, in a supercell of 72 atoms whose images lie 10.4 Å apart. There, at one mean-value k-point, away from Γ, VASP relaxed 17 defect structures with PBEsol, and then, with r²SCAN, the best at each charge that the defect held. A relaxation stops, often at its first step in the second functional, once it is predicted to gain under 4 meV more in the first or 8 meV in the second, and that gain is counted. One that runs out of steps may have up to 50 meV left. The size correction (after Kumagai and Oba) uses a static permittivity of 12.3 to 16.7 by axis.", "Only the nearest neighbours are listed, so longer bonds may be left out.", "The remaining notes are on the crystal's structure and ground state.", "The gap in r²SCAN is typically 20 to 30% too narrow, by our tests."], "caution": "Some of these results are doubtful; see the notes after them.", "structure": {"cell": {"a": 5.596, "b": 5.639, "c": 8.385, "alpha": 70.53, "beta": 81.18, "gamma": 67.37}, "sites": [["Mg", "2i", 0.2175, 0.3341, 0.2824], ["Mg", "2i", 0.2402, 0.5535, 0.9287], ["Mg", "2i", 0.2445, 0.9963, 0.0808], ["Mg", "2i", 0.2572, 0.7359, 0.5003], ["Zr", "2i", 0.2306, 0.1092, 0.7172], ["N", "2i", 0.0056, 0.0846, 0.3043], ["N", "2i", 0.0219, 0.3168, 0.8826], ["N", "2i", 0.3465, 0.3388, 0.4947], ["N", "2i", 0.4952, 0.8009, 0.8993]], "relaxed_in": "r²SCAN", "starting_structure": "a calculated one from the Materials Project"}, "values": {"host_band_gap_eV": 2.41, "stable_charges": null, "transition_levels": [{"charges": "+2/0", "above_valence_band_eV": null, "below_conduction_band_eV": null}, {"charges": "0/-1", "above_valence_band_eV": 0.68, "below_conduction_band_eV": 1.73}]}, "ground_state": {"method": "r²SCAN", "program": "our DFT code", "energy_above_hull_meV_per_atom": 115, "magnetic_order": "none"}, "notes_on_the_results": {"notes": ["VASP then ran HSE06 on four of the defect's structures and on the perfect cell, with the atoms held. Those are the states that were stable in r²SCAN or might become so, and the hybrid hasn't tested any other charge. The valence-band top is the perfect cell's highest level, moved by r²SCAN's step from its k-point to the true top, and the gap of 2.4 eV is HSE06's by our DFT code.", "The study in r²SCAN has these doubts. The closed shell at a charge of +1 came out unstable beside a stable open one, from whose structure it wasn't started. So a lower form or spin of it may have been missed, and its energy and levels aren't settled. By this method a hole also traps itself in the perfect crystal, by 0.36 eV, so no more than the rest of its depth binds it to the defect. The hybrid ran only on its structures, so a level beside a charge of +1 isn't settled here either.", "As the Fermi level rises through the gap, the defect's charge seems to go from +2 to 0, then −1. (+2/0) isn't settled, and came out 0.33 eV above the valence-band top and 2.08 eV below the conduction-band bottom. It takes more than one electron at once (negative U), and there the charge +1 lies 0.28 eV higher. (0/−1) lies 0.68 eV above the valence-band top and 1.73 eV below the conduction-band bottom.", "Counting from the valence-band top, the study from r²SCAN's energies, in the same gap, has (+2/0) unsettled at 0.26 eV; (0/−1) at 0.80 eV. That study's energy at a charge of 0 isn't plain r²SCAN's, whose self-interaction tends to spread a carrier. The trapped hole's energy is taken from its orbital, as calculated in the same structure without that carrier. Not all of that study's levels are settled.", "At a charge of −1, it has 4 N at 1.89 to 1.99 Å, where Zr had 4 N at 2.05 to 2.12 Å. At a charge of 0, with one unpaired electron and 79% of the atoms' spin on two N, it has 4 N at 1.89 to 1.95 Å, where Zr had 4 N at 2.05 to 2.12 Å. At a charge of +2, with one unpaired electron and 83% of the atoms' spin on two N, it has 4 N at 1.80 to 1.95 Å, where Zr had 4 N at 2.05 to 2.12 Å, and lies 0.3 Å off the site, and one N atom has moved 1.6 Å off its site, and two N have formed a bond of 1.48 Å.", "At a charge of +2, HSE06 leaves a force of 1.0 eV/Å, net of any in the perfect cell, on an atom, so that state might gain up to some tenths of an eV by relaxing. With self-interaction taken out, the study in r²SCAN traps a hole 0.80 eV from the valence-band top, at a charge of 0. Methods can differ by half an eV or more on such a carrier, even on one structure.", "HSE06 often makes so wide a gap too narrow, by a few tenths of an eV or, in the widest, by over 2 eV, so levels may lie further from one edge or both than is given, and one just inside the true gap may be missed."]}, "run_times": {"this_property": ["Our DFT code, r²SCAN single point (18 atoms, 48 k-points): 8 s on 4 vCPUs (AMD EPYC 9R45).", "Our DFT code, HSE06 single point with band energies (18 atoms, 48 k-points, bands at 2 k-points): 1.9 min on 16 vCPUs (AMD EPYC).", "Our DFT code, r²SCAN single point with band energies (18 atoms, 90 k-points, bands at 4 k-points): 8 s on 16 vCPUs (AMD EPYC).", "Our DFT code, r²SCAN DFPT Γ-point phonons, permittivity and Born charges with their ground state (18 atoms, 75 k-points, further k-points of its own for the field's response): 71 s on 16 vCPUs (AMD EPYC).", "pydefect, finite-size charge corrections, 26 runs: 2 to 4 s each on 4 vCPUs, summing to 60 s.", "Its runs, timed or not, include those on the perfect crystal, and the semilocal search for the defect's structures."]}}